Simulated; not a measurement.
{"formula": "YScSe2", "space_group": "R3m", "property": "Bader charges", "method": {"name": "r²SCAN, with Bader's analysis of the density", "program": "our DFT code", "known_error": "In our tests on over 100 crystals, our DFT code's and VASP's mean charges of an element differed by 0.01 e in the median, and by about 0.3 e at most, in perchlorates, where our DFT code's match a calculation with all the electrons."}, "notes": ["Sites are numbered by element in the order of the structure's list, and are given only where an element's atoms differ by 0.05 e or more.", "A Bader charge is not an oxidation state: in a salt it's usually smaller, and in an alloy it also counts how the atoms share the space.", "Our own script averages the atoms' charges, and gives any maximum of the density on a bond between two like atoms of a non-metal or metalloid to those atoms.", "Electrons between the atoms, as in an electride, count as an atom's unless the density has a maximum there."], "values": {"mean_charges_e": {"Y": 1.7, "Sc": 1.5, "Se": -1.6}, "charges_of_unlike_sites_e": {"Se1": -1.49, "Se2": -1.71}, "mean_basin_volumes_Å3": {"Y": 15.6, "Sc": 13.1, "Se": 30.5}}, "structure": {"cell": {"a": 3.87, "c": 20.731}, "sites": [["Y", "3a", 0, 0, 0], ["Sc", "3a", 0, 0, 0.1772], ["Se", "3a", 0, 0, 0.4236], ["Se", "3a", 0, 0, 0.585]], "relaxed_in": "r²SCAN", "starting_structure": "a calculated one from the Alexandria database"}, "ground_state": {"method": "r²SCAN", "program": "our DFT code", "energy_above_hull_meV_per_atom": 59, "magnetic_order": "none"}, "notes_on_the_results": {"notes": ["The remaining notes are on the crystal's structure and ground state.", "Another structure of this formula, one from Alexandria in space group R3m too but with its atoms arranged differently, lies 46 meV per atom below the crystal."]}, "run_times": {"this_property": ["Our DFT code, r²SCAN single point with Bader charges (4 atoms, 2,916 k-points): 33 s on 4 vCPUs (AMD EPYC)."]}}